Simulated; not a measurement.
{"formula": "SrGa2O4", "space_group": "P2_1/c", "property": "infrared spectrum", "method": {"name": "r²SCAN, from the harmonic vibrations at Γ and the Born charges", "program": "dft", "known_error": "In our tests of r²SCAN on 200 measured infrared and Raman lines of 41 crystals, half of the frequencies were within 1.6% and nine in ten within 7%, soft ones worst, but no intensity was compared with a measurement."}, "notes": ["By symmetry, the optical modes are 42Ag + 42Bg, seen in Raman spectra alone; and 41Au + 40Bu, seen in infrared spectra alone.", "Only a few kinds of bond are examined in naming a mode's motion, so it may also stretch others.", "The lines are at their harmonic, transverse frequencies. Stability away from Γ wasn't calculated. Intensities are areas, averaged over directions and for a mole of the formula as it's written. A relative one has the largest as 100, and is null where symmetry forbids the line. Brackets give the direction of the field that is absorbed. Only the main shares of the kinetic energy are given.", "The remaining notes are on the crystal's structure and ground state.", "The gap in r²SCAN is typically 20 to 30% too narrow, by our tests."], "caution": "Some of these results are doubtful; see the notes after them.", "structure": {"cell": {"a": 8.119, "b": 10.752, "c": 12.002, "beta": 131.05}, "sites": [["Sr", "4e", 0.2035, 0.1532, 0.1994], ["Sr", "4e", 0.2208, 0.6089, 0.2256], ["Ga", "4e", 0.1683, 0.1144, 0.905], ["Ga", "4e", 0.2585, 0.6142, 0.9296], ["Ga", "4e", 0.3486, 0.1371, 0.5677], ["Ga", "4e", 0.4025, 0.6348, 0.593], ["O", "4e", 0.0829, 0.5353, 0.7498], ["O", "4e", 0.1056, 0.2413, 0.4542], ["O", "4e", 0.1852, 0.7164, 0.4163], ["O", "4e", 0.2449, 0.5197, 0.0524], ["O", "4e", 0.3165, 0.0266, 0.0794], ["O", "4e", 0.3144, 0.1165, 0.8355], ["O", "4e", 0.4524, 0.135, 0.472], ["O", "4e", 0.4637, 0.7176, 0.7516]], "relaxed_in": "r²SCAN", "starting_structure": "a calculated one from the Materials Project"}, "values": {"infrared_active_lines": 81, "strongest_line_cm-1": 618, "its_intensity_km_per_mol": 281, "total_intensity_km_per_mol": 3729, "highest_polar_longitudinal_frequency_cm-1": 804, "lines": [{"frequency_cm-1": 48, "symmetry": "Au (∥ b)", "relative_intensity": 1, "raman_active": false, "kinetic_energy": "Ga 39%, O 31%, Sr 30%"}, {"frequency_cm-1": 51, "symmetry": "Ag", "relative_intensity": null, "raman_active": true, "kinetic_energy": "Sr 55%, Ga 26%, O 19%"}, {"frequency_cm-1": 56, "symmetry": "Bg", "relative_intensity": null, "raman_active": true, "kinetic_energy": "O 47%, Ga 36%, Sr 17%"}, {"frequency_cm-1": 66, "symmetry": "Ag", "relative_intensity": null, "raman_active": true, "kinetic_energy": "O 47%, Sr 30%, Ga 23%"}, {"frequency_cm-1": 69, "symmetry": "Bu (⊥ b)", "relative_intensity": 7, "raman_active": false, "kinetic_energy": "O 42%, Ga 36%, Sr 22%"}, {"frequency_cm-1": 69, "symmetry": "Au (∥ b)", "relative_intensity": 0, "raman_active": false, "kinetic_energy": "Ga 47%, O 33%, Sr 20%"}, {"frequency_cm-1": 74, "symmetry": "Bu (⊥ b)", "relative_intensity": 14, "raman_active": false, "kinetic_energy": "Sr 60%, Ga 21%, O 19%"}, {"frequency_cm-1": 79, "symmetry": "Ag", "relative_intensity": null, "raman_active": true, "kinetic_energy": "Sr 41%, Ga 39%, O 20%"}, {"frequency_cm-1": 79, "symmetry": "Bg", "relative_intensity": null, "raman_active": true, "kinetic_energy": "Sr 75%"}, {"frequency_cm-1": 85, "symmetry": "Ag", "relative_intensity": null, "raman_active": true, "kinetic_energy": "Ga 41%, Sr 38%, O 21%"}, {"frequency_cm-1": 85, "symmetry": "Au (∥ b)", "relative_intensity": 0, "raman_active": false, "kinetic_energy": "Ga 46%, Sr 31%, O 24%"}, {"frequency_cm-1": 92, "symmetry": "Bg", "relative_intensity": null, "raman_active": true, "kinetic_energy": "Sr 41%, Ga 40%, O 20%"}, {"frequency_cm-1": 95, "symmetry": "Au (∥ b)", "relative_intensity": 0, "raman_active": false, "kinetic_energy": "Sr 52%, Ga 34%"}, {"frequency_cm-1": 96, "symmetry": "Bg", "relative_intensity": null, "raman_active": true, "kinetic_energy": "Sr 45%, Ga 37%, O 18%"}, {"frequency_cm-1": 100, "symmetry": "Ag", "relative_intensity": null, "raman_active": true, "kinetic_energy": "Sr 46%, Ga 37%, O 17%"}, {"frequency_cm-1": 102, "symmetry": "Bg", "relative_intensity": null, "raman_active": true, "kinetic_energy": "Sr 49%, Ga 32%, O 19%"}, {"frequency_cm-1": 103, "symmetry": "Au (∥ b)", "relative_intensity": 2, "raman_active": false, "kinetic_energy": "Sr 61%, Ga 22%, O 17%"}, {"frequency_cm-1": 103, "symmetry": "Ag", "relative_intensity": null, "raman_active": true, "kinetic_energy": "Sr 42%, Ga 38%, O 20%"}, {"frequency_cm-1": 106, "symmetry": "Bu (⊥ b)", "relative_intensity": 1, "raman_active": false, "kinetic_energy": "Sr 41%, Ga 40%, O 20%"}, {"frequency_cm-1": 114, "symmetry": "Bg", "relative_intensity": null, "raman_active": true, "kinetic_energy": "Ga 44%, O 38%, Sr 18%"}, {"frequency_cm-1": 114, "symmetry": "Au (∥ b)", "relative_intensity": 8, "raman_active": false, "kinetic_energy": "Sr 46%, Ga 36%, O 18%"}, {"frequency_cm-1": 114, "symmetry": "Ag", "relative_intensity": null, "raman_active": true, "kinetic_energy": "Sr 52%, Ga 35%"}, {"frequency_cm-1": 115, "symmetry": "Bu (⊥ b)", "relative_intensity": 0, "raman_active": false, "kinetic_energy": "Sr 74%, Ga 15%"}, {"frequency_cm-1": 116, "symmetry": "Bu (⊥ b)", "relative_intensity": 9, "raman_active": false, "kinetic_energy": "Ga 36%, Sr 35%, O 28%"}, {"frequency_cm-1": 118, "symmetry": "Ag", "relative_intensity": null, "raman_active": true, "kinetic_energy": "Sr 51%, Ga 29%, O 20%"}, {"frequency_cm-1": 118, "symmetry": "Au (∥ b)", "relative_intensity": 3, "raman_active": false, "kinetic_energy": "Sr 81%"}, {"frequency_cm-1": 120, "symmetry": "Bg", "relative_intensity": null, "raman_active": true, "kinetic_energy": "Sr 42%, Ga 36%, O 22%"}, {"frequency_cm-1": 125, "symmetry": "Bu (⊥ b)", "relative_intensity": 4, "raman_active": false, "kinetic_energy": "Sr 64%, O 22%"}, {"frequency_cm-1": 125, "symmetry": "Au (∥ b)", "relative_intensity": 1, "raman_active": false, "kinetic_energy": "Ga 51%, Sr 33%, O 16%"}, {"frequency_cm-1": 126, "symmetry": "Bg", "relative_intensity": null, "raman_active": true, "kinetic_energy": "Ga 56%, Sr 26%, O 17%"}, {"frequency_cm-1": 127, "symmetry": "Bg", "relative_intensity": null, "raman_active": true, "kinetic_energy": "Ga 46%, Sr 35%, O 20%"}, {"frequency_cm-1": 127, "symmetry": "Ag", "relative_intensity": null, "raman_active": true, "kinetic_energy": "Ga 56%, Sr 30%"}, {"frequency_cm-1": 130, "symmetry": "Bg", "relative_intensity": null, "raman_active": true, "kinetic_energy": "Sr 61%, Ga 27%"}, {"frequency_cm-1": 131, "symmetry": "Bu (⊥ b)", "relative_intensity": 1, "raman_active": false, "kinetic_energy": "Sr 46%, Ga 38%, O 15%"}, {"frequency_cm-1": 132, "symmetry": "Bu (⊥ b)", "relative_intensity": 4, "raman_active": false, "kinetic_energy": "Ga 46%, Sr 29%, O 24%"}, {"frequency_cm-1": 134, "symmetry": "Ag", "relative_intensity": null, "raman_active": true, "kinetic_energy": "Sr 48%, Ga 38%"}, {"frequency_cm-1": 138, "symmetry": "Ag", "relative_intensity": null, "raman_active": true, "kinetic_energy": "Sr 44%, Ga 31%, O 25%"}, {"frequency_cm-1": 142, "symmetry": "Ag", "relative_intensity": null, "raman_active": true, "kinetic_energy": "Ga 67%, Sr 23%"}, {"frequency_cm-1": 143, "symmetry": "Au (∥ b)", "relative_intensity": 2, "raman_active": false, "kinetic_energy": "Sr 37%, O 36%, Ga 26%"}, {"frequency_cm-1": 144, "symmetry": "Bg", "relative_intensity": null, "raman_active": true, "kinetic_energy": "Sr 43%, Ga 40%, O 17%"}, {"frequency_cm-1": 155, "symmetry": "Bu (⊥ b)", "relative_intensity": 22, "raman_active": false, "kinetic_energy": "Sr 39%, O 31%, Ga 30%"}, {"frequency_cm-1": 159, "symmetry": "Au (∥ b)", "relative_intensity": 43, "raman_active": false, "kinetic_energy": "O 59%, Sr 31%"}, {"frequency_cm-1": 162, "symmetry": "Bu (⊥ b)", "relative_intensity": 3, "raman_active": false, "kinetic_energy": "O 38%, Ga 36%, Sr 26%"}, {"frequency_cm-1": 167, "symmetry": "Bu (⊥ b)", "relative_intensity": 3, "raman_active": false, "kinetic_energy": "O 55%, Ga 33%"}, {"frequency_cm-1": 168, "symmetry": "Bg", "relative_intensity": null, "raman_active": true, "kinetic_energy": "Ga 45%, Sr 30%, O 25%"}, {"frequency_cm-1": 169, "symmetry": "Au (∥ b)", "relative_intensity": 0, "raman_active": false, "kinetic_energy": "Ga 52%, O 38%"}, {"frequency_cm-1": 177, "symmetry": "Bg", "relative_intensity": null, "raman_active": true, "kinetic_energy": "Ga 49%, O 30%, Sr 21%"}, {"frequency_cm-1": 178, "symmetry": "Au (∥ b)", "relative_intensity": 4, "raman_active": false, "kinetic_energy": "O 35%, Ga 33%, Sr 32%"}, {"frequency_cm-1": 184, "symmetry": "Au (∥ b)", "relative_intensity": 3, "raman_active": false, "kinetic_energy": "Sr 50%, Ga 31%, O 19%"}, {"frequency_cm-1": 184, "symmetry": "Ag", "relative_intensity": null, "raman_active": true, "kinetic_energy": "O 48%, Ga 39%"}, {"frequency_cm-1": 184, "symmetry": "Bu (⊥ b)", "relative_intensity": 12, "raman_active": false, "kinetic_energy": "Ga 47%, Sr 27%, O 26%"}, {"frequency_cm-1": 189, "symmetry": "Bg", "relative_intensity": null, "raman_active": true, "kinetic_energy": "Ga 49%, Sr 28%, O 23%"}, {"frequency_cm-1": 190, "symmetry": "Ag", "relative_intensity": null, "raman_active": true, "kinetic_energy": "O 49%, Ga 48%"}, {"frequency_cm-1": 192, "symmetry": "Bu (⊥ b)", "relative_intensity": 4, "raman_active": false, "kinetic_energy": "Ga 47%, O 34%, Sr 19%"}, {"frequency_cm-1": 194, "symmetry": "Ag", "relative_intensity": null, "raman_active": true, "kinetic_energy": "O 47%, Ga 43%"}, {"frequency_cm-1": 196, "symmetry": "Au (∥ b)", "relative_intensity": 7, "raman_active": false, "kinetic_energy": "O 68%, Ga 25%"}, {"frequency_cm-1": 199, "symmetry": "Bg", "relative_intensity": null, "raman_active": true, "kinetic_energy": "O 46%, Ga 41%"}, {"frequency_cm-1": 202, "symmetry": "Bu (⊥ b)", "relative_intensity": 11, "raman_active": false, "kinetic_energy": "Ga 61%, O 36%"}, {"frequency_cm-1": 205, "symmetry": "Bg", "relative_intensity": null, "raman_active": true, "kinetic_energy": "Ga 47%, O 45%"}, {"frequency_cm-1": 207, "symmetry": "Ag", "relative_intensity": null, "raman_active": true, "kinetic_energy": "O 62%, Ga 24%"}, {"frequency_cm-1": 208, "symmetry": "Bu (⊥ b)", "relative_intensity": 2, "raman_active": false, "kinetic_energy": "O 54%, Ga 38%"}, {"frequency_cm-1": 209, "symmetry": "Au (∥ b)", "relative_intensity": 0, "raman_active": false, "kinetic_energy": "Ga 57%, O 30%"}, {"frequency_cm-1": 215, "symmetry": "Ag", "relative_intensity": null, "raman_active": true, "kinetic_energy": "Ga 46%, O 40%"}, {"frequency_cm-1": 216, "symmetry": "Bg", "relative_intensity": null, "raman_active": true, "kinetic_energy": "O 59%, Ga 32%"}, {"frequency_cm-1": 218, "symmetry": "Bu (⊥ b)", "relative_intensity": 3, "raman_active": false, "kinetic_energy": "O 69%, Ga 25%"}, {"frequency_cm-1": 222, "symmetry": "Au (∥ b)", "relative_intensity": 4, "raman_active": false, "kinetic_energy": "O 51%, Ga 45%"}, {"frequency_cm-1": 224, "symmetry": "Ag", "relative_intensity": null, "raman_active": true, "kinetic_energy": "O 58%, Ga 33%"}, {"frequency_cm-1": 231, "symmetry": "Au (∥ b)", "relative_intensity": 6, "raman_active": false, "kinetic_energy": "O 48%, Ga 44%"}, {"frequency_cm-1": 235, "symmetry": "Au (∥ b)", "relative_intensity": 0, "raman_active": false, "kinetic_energy": "Ga 50%, O 47%"}, {"frequency_cm-1": 236, "symmetry": "Ag", "relative_intensity": null, "raman_active": true, "kinetic_energy": "Ga 64%, O 29%"}, {"frequency_cm-1": 242, "symmetry": "Bg", "relative_intensity": null, "raman_active": true, "kinetic_energy": "Ga 48%, O 44%"}, {"frequency_cm-1": 244, "symmetry": "Bg", "relative_intensity": null, "raman_active": true, "kinetic_energy": "O 64%, Ga 34%"}, {"frequency_cm-1": 244, "symmetry": "Au (∥ b)", "relative_intensity": 0, "raman_active": false, "kinetic_energy": "Ga 54%, O 42%"}, {"frequency_cm-1": 245, "symmetry": "Bu (⊥ b)", "relative_intensity": 11, "raman_active": false, "kinetic_energy": "O 56%, Ga 42%"}, {"frequency_cm-1": 249, "symmetry": "Bg", "relative_intensity": null, "raman_active": true, "kinetic_energy": "Ga 55%, O 36%"}, {"frequency_cm-1": 250, "symmetry": "Ag", "relative_intensity": null, "raman_active": true, "kinetic_energy": "Ga 54%, O 41%"}, {"frequency_cm-1": 253, "symmetry": "Bu (⊥ b)", "relative_intensity": 6, "raman_active": false, "kinetic_energy": "Ga 48%, O 47%"}, {"frequency_cm-1": 256, "symmetry": "Au (∥ b)", "relative_intensity": 12, "raman_active": false, "kinetic_energy": "O 54%, Ga 44%"}, {"frequency_cm-1": 256, "symmetry": "Bg", "relative_intensity": null, "raman_active": true, "kinetic_energy": "O 70%, Ga 27%"}, {"frequency_cm-1": 257, "symmetry": "Ag", "relative_intensity": null, "raman_active": true, "kinetic_energy": "O 66%, Ga 30%"}, {"frequency_cm-1": 260, "symmetry": "Bu (⊥ b)", "relative_intensity": 13, "raman_active": false, "kinetic_energy": "O 54%, Ga 45%"}, {"frequency_cm-1": 267, "symmetry": "Au (∥ b)", "relative_intensity": 2, "raman_active": false, "kinetic_energy": "O 58%, Ga 37%"}, {"frequency_cm-1": 268, "symmetry": "Bu (⊥ b)", "relative_intensity": 1, "raman_active": false, "kinetic_energy": "Ga 57%, O 34%"}, {"frequency_cm-1": 270, "symmetry": "Au (∥ b)", "relative_intensity": 5, "raman_active": false, "kinetic_energy": "Ga 59%, O 39%"}, {"frequency_cm-1": 274, "symmetry": "Bu (⊥ b)", "relative_intensity": 5, "raman_active": false, "kinetic_energy": "Ga 52%, O 46%"}, {"frequency_cm-1": 276, "symmetry": "Bg", "relative_intensity": null, "raman_active": true, "kinetic_energy": "Ga 50%, O 43%"}, {"frequency_cm-1": 284, "symmetry": "Ag", "relative_intensity": null, "raman_active": true, "kinetic_energy": "O 69%, Ga 24%"}, {"frequency_cm-1": 285, "symmetry": "Bu (⊥ b)", "relative_intensity": 48, "raman_active": false, "kinetic_energy": "O 70%, Ga 28%"}, {"frequency_cm-1": 292, "symmetry": "Au (∥ b)", "relative_intensity": 1, "raman_active": false, "kinetic_energy": "O 66%, Ga 33%"}, {"frequency_cm-1": 298, "symmetry": "Au (∥ b)", "relative_intensity": 34, "raman_active": false, "kinetic_energy": "O 67%, Ga 31%"}, {"frequency_cm-1": 307, "symmetry": "Bg", "relative_intensity": null, "raman_active": true, "kinetic_energy": "O 62%, Ga 36%"}, {"frequency_cm-1": 309, "symmetry": "Ag", "relative_intensity": null, "raman_active": true, "kinetic_energy": "O 57%, Ga 37%"}, {"frequency_cm-1": 321, "symmetry": "Ag", "relative_intensity": null, "raman_active": true, "kinetic_energy": "O 75%, Ga 23%"}, {"frequency_cm-1": 322, "symmetry": "Bg", "relative_intensity": null, "raman_active": true, "kinetic_energy": "O 71%, Ga 28%"}, {"frequency_cm-1": 325, "symmetry": "Bu (⊥ b)", "relative_intensity": 8, "raman_active": false, "kinetic_energy": "O 76%, Ga 22%"}, {"frequency_cm-1": 338, "symmetry": "Bg", "relative_intensity": null, "raman_active": true, "kinetic_energy": "O 82%, Ga 18%"}, {"frequency_cm-1": 341, "symmetry": "Ag", "relative_intensity": null, "raman_active": true, "kinetic_energy": "O 72%, Ga 25%"}, {"frequency_cm-1": 343, "symmetry": "Bu (⊥ b)", "relative_intensity": 8, "raman_active": false, "kinetic_energy": "O 64%, Ga 33%"}, {"frequency_cm-1": 344, "symmetry": "Bg", "relative_intensity": null, "raman_active": true, "kinetic_energy": "O 82%, Ga 17%"}, {"frequency_cm-1": 347, "symmetry": "Au (∥ b)", "relative_intensity": 7, "raman_active": false, "kinetic_energy": "O 78%, Ga 20%"}, {"frequency_cm-1": 354, "symmetry": "Ag", "relative_intensity": null, "raman_active": true, "kinetic_energy": "O 69%, Ga 30%"}, {"frequency_cm-1": 402, "symmetry": "Au (∥ b)", "relative_intensity": 0, "raman_active": false, "kinetic_energy": "O 77%, Ga 23%"}, {"frequency_cm-1": 405, "symmetry": "Bu (⊥ b)", "relative_intensity": 32, "raman_active": false, "kinetic_energy": "O 77%, Ga 23%"}, {"frequency_cm-1": 407, "symmetry": "Ag", "relative_intensity": null, "raman_active": true, "kinetic_energy": "O 71%, Ga 28%"}, {"frequency_cm-1": 407, "symmetry": "Bg", "relative_intensity": null, "raman_active": true, "kinetic_energy": "O 77%, Ga 22%"}, {"frequency_cm-1": 469, "symmetry": "Bu (⊥ b)", "relative_intensity": 83, "raman_active": false, "kinetic_energy": "O 82%, Ga 18%", "motion": "stretches Ga–O"}, {"frequency_cm-1": 478, "symmetry": "Au (∥ b)", "relative_intensity": 0, "raman_active": false, "kinetic_energy": "O 86%", "motion": "stretches Ga–O"}, {"frequency_cm-1": 489, "symmetry": "Bg", "relative_intensity": null, "raman_active": true, "kinetic_energy": "O 85%", "motion": "stretches Ga–O"}, {"frequency_cm-1": 498, "symmetry": "Ag", "relative_intensity": null, "raman_active": true, "kinetic_energy": "O 81%, Ga 19%", "motion": "stretches Ga–O"}, {"frequency_cm-1": 498, "symmetry": "Bg", "relative_intensity": null, "raman_active": true, "kinetic_energy": "O 84%, Ga 16%", "motion": "stretches Ga–O"}, {"frequency_cm-1": 501, "symmetry": "Au (∥ b)", "relative_intensity": 11, "raman_active": false, "kinetic_energy": "O 86%", "motion": "stretches Ga–O"}, {"frequency_cm-1": 502, "symmetry": "Bu (⊥ b)", "relative_intensity": 93, "raman_active": false, "kinetic_energy": "O 84%, Ga 16%", "motion": "stretches Ga–O"}, {"frequency_cm-1": 503, "symmetry": "Ag", "relative_intensity": null, "raman_active": true, "kinetic_energy": "O 78%, Ga 22%", "motion": "stretches Ga–O"}, {"frequency_cm-1": 504, "symmetry": "Bu (⊥ b)", "relative_intensity": 59, "raman_active": false, "kinetic_energy": "O 86%", "motion": "stretches Ga–O"}, {"frequency_cm-1": 507, "symmetry": "Bg", "relative_intensity": null, "raman_active": true, "kinetic_energy": "O 84%, Ga 15%", "motion": "stretches Ga–O"}, {"frequency_cm-1": 507, "symmetry": "Au (∥ b)", "relative_intensity": 75, "raman_active": false, "kinetic_energy": "O 78%, Ga 21%", "motion": "stretches Ga–O"}, {"frequency_cm-1": 511, "symmetry": "Ag", "relative_intensity": null, "raman_active": true, "kinetic_energy": "O 84%, Ga 16%", "motion": "stretches Ga–O"}, {"frequency_cm-1": 515, "symmetry": "Au (∥ b)", "relative_intensity": 39, "raman_active": false, "kinetic_energy": "O 81%, Ga 19%", "motion": "stretches Ga–O"}, {"frequency_cm-1": 516, "symmetry": "Bu (⊥ b)", "relative_intensity": 68, "raman_active": false, "kinetic_energy": "O 81%, Ga 19%", "motion": "stretches Ga–O"}, {"frequency_cm-1": 522, "symmetry": "Ag", "relative_intensity": null, "raman_active": true, "kinetic_energy": "O 77%, Ga 23%", "motion": "stretches Ga–O"}, {"frequency_cm-1": 532, "symmetry": "Ag", "relative_intensity": null, "raman_active": true, "kinetic_energy": "O 86%", "motion": "stretches Ga–O"}, {"frequency_cm-1": 532, "symmetry": "Bg", "relative_intensity": null, "raman_active": true, "kinetic_energy": "O 78%, Ga 22%", "motion": "stretches Ga–O"}, {"frequency_cm-1": 536, "symmetry": "Au (∥ b)", "relative_intensity": 15, "raman_active": false, "kinetic_energy": "O 81%, Ga 19%", "motion": "stretches Ga–O"}, {"frequency_cm-1": 539, "symmetry": "Ag", "relative_intensity": null, "raman_active": true, "kinetic_energy": "O 83%, Ga 17%", "motion": "stretches Ga–O"}, {"frequency_cm-1": 539, "symmetry": "Bu (⊥ b)", "relative_intensity": 18, "raman_active": false, "kinetic_energy": "O 82%, Ga 18%", "motion": "stretches Ga–O"}, {"frequency_cm-1": 541, "symmetry": "Bg", "relative_intensity": null, "raman_active": true, "kinetic_energy": "O 81%, Ga 19%", "motion": "stretches Ga–O"}, {"frequency_cm-1": 568, "symmetry": "Au (∥ b)", "relative_intensity": 3, "raman_active": false, "kinetic_energy": "O 83%, Ga 17%", "motion": "stretches Ga–O"}, {"frequency_cm-1": 571, "symmetry": "Bu (⊥ b)", "relative_intensity": 5, "raman_active": false, "kinetic_energy": "O 84%, Ga 16%", "motion": "stretches Ga–O"}, {"frequency_cm-1": 571, "symmetry": "Bg", "relative_intensity": null, "raman_active": true, "kinetic_energy": "O 81%, Ga 19%", "motion": "stretches Ga–O"}, {"frequency_cm-1": 590, "symmetry": "Ag", "relative_intensity": null, "raman_active": true, "kinetic_energy": "O 87%", "motion": "stretches Ga–O"}, {"frequency_cm-1": 591, "symmetry": "Bu (⊥ b)", "relative_intensity": 53, "raman_active": false, "kinetic_energy": "O 82%, Ga 18%", "motion": "stretches Ga–O"}, {"frequency_cm-1": 594, "symmetry": "Au (∥ b)", "relative_intensity": 7, "raman_active": false, "kinetic_energy": "O 86%", "motion": "stretches Ga–O"}, {"frequency_cm-1": 595, "symmetry": "Bu (⊥ b)", "relative_intensity": 14, "raman_active": false, "kinetic_energy": "O 88%", "motion": "stretches Ga–O"}, {"frequency_cm-1": 597, "symmetry": "Bg", "relative_intensity": null, "raman_active": true, "kinetic_energy": "O 88%", "motion": "stretches Ga–O"}, {"frequency_cm-1": 604, "symmetry": "Ag", "relative_intensity": null, "raman_active": true, "kinetic_energy": "O 90%", "motion": "stretches Ga–O"}, {"frequency_cm-1": 606, "symmetry": "Bg", "relative_intensity": null, "raman_active": true, "kinetic_energy": "O 84%, Ga 16%", "motion": "stretches Ga–O"}, {"frequency_cm-1": 609, "symmetry": "Au (∥ b)", "relative_intensity": 52, "raman_active": false, "kinetic_energy": "O 86%", "motion": "stretches Ga–O"}, {"frequency_cm-1": 618, "symmetry": "Au (∥ b)", "relative_intensity": 100, "raman_active": false, "kinetic_energy": "O 88%", "motion": "stretches Ga–O"}, {"frequency_cm-1": 619, "symmetry": "Ag", "relative_intensity": null, "raman_active": true, "kinetic_energy": "O 88%", "motion": "stretches Ga–O"}, {"frequency_cm-1": 631, "symmetry": "Bu (⊥ b)", "relative_intensity": 8, "raman_active": false, "kinetic_energy": "O 90%", "motion": "stretches Ga–O"}, {"frequency_cm-1": 637, "symmetry": "Bg", "relative_intensity": null, "raman_active": true, "kinetic_energy": "O 88%", "motion": "stretches Ga–O"}, {"frequency_cm-1": 641, "symmetry": "Ag", "relative_intensity": null, "raman_active": true, "kinetic_energy": "O 89%", "motion": "stretches Ga–O"}, {"frequency_cm-1": 651, "symmetry": "Au (∥ b)", "relative_intensity": 2, "raman_active": false, "kinetic_energy": "O 88%", "motion": "stretches Ga–O"}, {"frequency_cm-1": 664, "symmetry": "Bu (⊥ b)", "relative_intensity": 63, "raman_active": false, "kinetic_energy": "O 89%", "motion": "stretches Ga–O"}, {"frequency_cm-1": 667, "symmetry": "Bg", "relative_intensity": null, "raman_active": true, "kinetic_energy": "O 92%", "motion": "stretches Ga–O"}, {"frequency_cm-1": 673, "symmetry": "Ag", "relative_intensity": null, "raman_active": true, "kinetic_energy": "O 92%", "motion": "stretches Ga–O"}, {"frequency_cm-1": 676, "symmetry": "Bu (⊥ b)", "relative_intensity": 73, "raman_active": false, "kinetic_energy": "O 90%", "motion": "stretches Ga–O"}, {"frequency_cm-1": 677, "symmetry": "Au (∥ b)", "relative_intensity": 3, "raman_active": false, "kinetic_energy": "O 91%", "motion": "stretches Ga–O"}, {"frequency_cm-1": 690, "symmetry": "Bg", "relative_intensity": null, "raman_active": true, "kinetic_energy": "O 90%", "motion": "stretches Ga–O"}, {"frequency_cm-1": 694, "symmetry": "Ag", "relative_intensity": null, "raman_active": true, "kinetic_energy": "O 89%", "motion": "stretches Ga–O"}, {"frequency_cm-1": 699, "symmetry": "Bg", "relative_intensity": null, "raman_active": true, "kinetic_energy": "O 88%", "motion": "stretches Ga–O"}, {"frequency_cm-1": 706, "symmetry": "Bu (⊥ b)", "relative_intensity": 36, "raman_active": false, "kinetic_energy": "O 92%", "motion": "stretches Ga–O"}, {"frequency_cm-1": 709, "symmetry": "Au (∥ b)", "relative_intensity": 2, "raman_active": false, "kinetic_energy": "O 91%", "motion": "stretches Ga–O"}, {"frequency_cm-1": 724, "symmetry": "Ag", "relative_intensity": null, "raman_active": true, "kinetic_energy": "O 93%", "motion": "stretches Ga–O"}, {"frequency_cm-1": 737, "symmetry": "Bg", "relative_intensity": null, "raman_active": true, "kinetic_energy": "O 90%", "motion": "stretches Ga–O"}, {"frequency_cm-1": 747, "symmetry": "Au (∥ b)", "relative_intensity": 7, "raman_active": false, "kinetic_energy": "O 93%", "motion": "stretches Ga–O"}, {"frequency_cm-1": 748, "symmetry": "Bu (⊥ b)", "relative_intensity": 0, "raman_active": false, "kinetic_energy": "O 93%", "motion": "stretches Ga–O"}, {"frequency_cm-1": 753, "symmetry": "Bg", "relative_intensity": null, "raman_active": true, "kinetic_energy": "O 97%", "motion": "stretches Ga–O"}, {"frequency_cm-1": 759, "symmetry": "Ag", "relative_intensity": null, "raman_active": true, "kinetic_energy": "O 93%", "motion": "stretches Ga–O"}, {"frequency_cm-1": 759, "symmetry": "Au (∥ b)", "relative_intensity": 0, "raman_active": false, "kinetic_energy": "O 95%", "motion": "stretches Ga–O"}, {"frequency_cm-1": 763, "symmetry": "Bu (⊥ b)", "relative_intensity": 8, "raman_active": false, "kinetic_energy": "O 93%", "motion": "stretches Ga–O"}, {"frequency_cm-1": 769, "symmetry": "Ag", "relative_intensity": null, "raman_active": true, "kinetic_energy": "O 96%", "motion": "stretches Ga–O"}, {"frequency_cm-1": 777, "symmetry": "Bg", "relative_intensity": null, "raman_active": true, "kinetic_energy": "O 93%", "motion": "stretches Ga–O"}, {"frequency_cm-1": 778, "symmetry": "Bu (⊥ b)", "relative_intensity": 44, "raman_active": false, "kinetic_energy": "O 93%", "motion": "stretches Ga–O"}, {"frequency_cm-1": 783, "symmetry": "Au (∥ b)", "relative_intensity": 1, "raman_active": false, "kinetic_energy": "O 92%", "motion": "stretches Ga–O"}]}, "ground_state": {"method": "r²SCAN", "program": "dft", "energy_above_hull_meV_per_atom": 0, "magnetic_order": "none"}, "notes_on_the_results": {"notes": ["The second strongest line, at 502 cm⁻¹, is 93% as strong as the strongest, so a small error could make them change places.", "The Born charges, as means over directions and each element's atoms, are 2.49 for Sr, 2.66 for Ga and −1.95 for O. A line's dipole needn't follow from the mean Born charges, since their principal values run from −2.59 to −1.37 for O."]}, "run_times": {"this_property": ["r²SCAN DFPT Γ-point phonons, permittivity and Born charges with their ground state (56 atoms, 16 k-points, further k-points of its own for the field's response): 9.4 min on 16 vCPUs (AMD EPYC)."]}}